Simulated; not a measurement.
{"formula": "Ba6RhP2Br3", "space_group": "C2/m", "property": "electric field gradients and quadrupole couplings", "method": {"name": "r²SCAN+rVV10", "program": "dft", "known_error": "In our tests on 74 crystals, 83 quadrupole couplings of various elements lay typically 10% from the measured ones, and within 25% four times in five, though small ones can be far off."}, "notes": ["The gradients are for atoms at rest. Vzz is the tensor's principal value of largest size. A coupling is the size of eQVzz/h, for the isotope's tabulated quadrupole moment Q (Stone, IAEA, INDC(NDS)-0833, 2021). A site's number counts its element's sites in the structure's order.", "The remaining notes are on the crystal's structure and ground state.", "In our tests on compounds of Rh, Ir, Pd, Pt or Au with oxygen or a halogen, the gap in r²SCAN+rVV10 was typically 30 to 50% narrower than HSE06's, which may itself be too wide."], "values": {"sites": {"Ba1": {"Vzz_1e21_V_per_m2": 7.62, "asymmetry": 0.47, "isotope": "137Ba", "quadrupole_coupling_size_MHz": 43.5, "highest_NQR_line_MHz": 22.5}, "Ba2": {"Vzz_1e21_V_per_m2": 7.54, "asymmetry": 0.44, "isotope": "137Ba", "quadrupole_coupling_size_MHz": 43.0, "highest_NQR_line_MHz": 22.2}, "Rh": {"Vzz_1e21_V_per_m2": -0.161, "asymmetry": 0.57}, "P": {"Vzz_1e21_V_per_m2": 1.55, "asymmetry": 0.01}, "Br1": {"Vzz_1e21_V_per_m2": 1.17, "asymmetry": 0.66, "Vzz_axis": "along a", "isotope": "79Br", "quadrupole_coupling_size_MHz": 8.71, "highest_NQR_line_MHz": 4.66}, "Br2": {"Vzz_1e21_V_per_m2": -0.95, "asymmetry": 0.74, "Vzz_axis": "at 51° to its shortest bond (to Ba)", "isotope": "79Br", "quadrupole_coupling_size_MHz": 7.09, "highest_NQR_line_MHz": 3.86}}}, "structure": {"cell": {"a": 7.972, "b": 13.808, "c": 8.254, "beta": 108.79}, "sites": [["Ba", "4i", 0.254, 0, 0.7888], ["Ba", "8j", 0.2328, 0.1623, 0.2115], ["Rh", "2a", 0, 0, 0], ["P", "4g", 0, 0.3334, 0], ["Br", "2d", 0, 0.5, 0.5], ["Br", "4h", 0, 0.1684, 0.5]], "relaxed_in": "r²SCAN+rVV10", "starting_structure": "a calculated one from the Alexandria database"}, "ground_state": {"method": "r²SCAN+rVV10", "program": "dft", "energy_above_hull_meV_per_atom": 0, "magnetic_order": "none"}, "notes_on_the_results": {"notes": ["By Löwdin's projections, Br1's p orbital along the axis of Vzz holds 1.81 electrons, and the two across it 1.81 each on average; Br2's p orbital along the axis of Vzz holds 1.80 electrons, and the two across it 1.81 each on average. These counts move charge from anions to cations, so they compare only between sites with like neighbours, and to about 0.03 electron. In our tests an imbalance of under 0.2 electron followed the gradient poorly."]}, "run_times": {"this_property": ["r²SCAN+rVV10 single point with electric field gradients (12 atoms, 100 k-points): 13 s on 16 vCPUs (Intel Xeon).", "r²SCAN+rVV10 single point (12 atoms, 100 k-points): 9 s on 16 vCPUs (AMD EPYC).", "Together these used 5.9 vCPU-minutes."]}}